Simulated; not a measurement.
{"formula": "Ir3Zn7", "space_group": "C2/m", "property": "orbital make-up of the electronic states", "method": {"name": "r²SCAN, with Löwdin's projections of the states", "program": "our DFT code", "known_error": "In our tests on 61 crystals, our DFT code and VASP agreed within 0.05 eV on a centre and 1 point on a share nine times in ten, but another choice of orbitals often changes a share by 10 to 60% of itself, and typically moves a centre by 0.1 eV, or by 0.3 for an early metal's d and 0.7 for a metal's p."}, "notes": ["Our DFT code projects the states on free atoms' orbitals, made orthogonal by Löwdin's method, and our own script averages over energy, so counts and shares are approximate.", "A shell's centre is the mean energy of the middle 80% of its filled states, over all its element's atoms, and its marks are the means around their 10% and 90% points. Its count includes its share of the bonds, so a formally empty shell has one too.", "In our tests against measurement (in arXiv:1505.05245 and arXiv:2007.11150), r²SCAN put the d states of Zn and Cd 1.6 to 3.2 eV too high.", "Energies are from the Fermi level, and states are counted down to −12 eV, or −17 for Zn 3d. A shell may have gaps between its marks, so its centre is a mean and needn't be a level. Weight in a distant band can pull a mark far out, and the centre too.", "Densities of states are of both spins, and are converged to about 5%, except beside narrow peaks and in dips. Those at the Fermi level are averaged over about 0.1 eV, so beside a steep edge they take in its tail.", "These states are calculated without spin–orbit coupling, which would split Ir 5d."], "caution": "Some of these results are doubtful; see the notes after them.", "values": {"filled_shells": {"Ir 5d": {"electrons_per_atom": 8.6, "centre_eV": -2.71, "lower_mark_eV": -5.7, "upper_mark_eV": -0.9}, "Zn 3d": {"electrons_per_atom": 10.0, "centre_eV": -7.7, "lower_mark_eV": -8.4, "upper_mark_eV": -6.9}}, "states_at_the_fermi_level_per_eV_per_atom": 0.26, "mean_states_per_eV_per_atom_in_ranges_from_the_fermi_level": {"−1.5 to 0 eV": 0.51, "−0.3 to 0 eV": 0.25, "0 to 0.3 eV": 0.28, "0 to 1.5 eV": 0.31}, "shares_at_the_fermi_level_percent": {"Ir 5d": 46, "Zn 3d": 2, "the rest": 52}, "states_at_the_fermi_level_per_eV_per_atom_of_its_element": {"Ir 5d": 0.39, "Zn 3d": 0.008}}, "structure": {"cell": {"a": 13.643, "b": 3.865, "c": 5.28, "beta": 101.6}, "sites": [["Ir", "2a", 0, 0, 0], ["Ir", "4i", 0.1906, 0, 0.61], ["Zn", "2c", 0, 0, 0.5], ["Zn", "4i", 0.2037, 0, 0.1162], ["Zn", "4i", 0.3925, 0, 0.696], ["Zn", "4i", 0.4021, 0, 0.1925]], "relaxed_in": "r²SCAN", "starting_structure": "a calculated one from the Alexandria database"}, "ground_state": {"method": "r²SCAN", "program": "our DFT code", "energy_above_hull_meV_per_atom": 50, "magnetic_order": "none"}, "notes_on_the_results": {"notes": ["Within 1.5 eV of the Fermi level the density of states, per eV and atom and averaged over about 0.1 eV, is highest (0.71) at −0.90 eV. Within 1.5 eV of the Fermi level it is lowest (0.24) at +1.45 eV.", "The rest of the states lies in shells that aren't named, such as most elements' outer s, or in no orbital, as between the atoms. At the Fermi level it is so large that the named shells are a poor description. Most metals' empty p shells aren't projected on, so their neighbours' counts and shares take in part of that weight."]}, "run_times": {"this_property": ["Our DFT code, r²SCAN single point with density of states (10 atoms, 700 k-points, 4,212-point k-mesh for the density of states): 68 s on 16 vCPUs (AMD EPYC)."]}}